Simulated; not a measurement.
{"formula": "MgZnGa6", "space_group": "P4/mmm", "property": "optical response and colour of a metal", "method": {"name": "r²SCAN", "program": "dft", "known_error": "In our tests on 21 metals, its reflectance near 633 nm missed the measured one by 4 percentage points in the median, but by 19 to 28 in copper, TiN and AuAl₂, and in an earlier test by 38 in VN."}, "notes": ["The spectrum is that of independent particles, without local fields or spin–orbit coupling. The free electrons' damping isn't calculated, but taken as 0.1 eV. The transitions between bands are smeared by 0.1 eV, and their lifetimes, which would smooth peaks and dips, are left out.", "A reflectance is a flat surface's at normal incidence, and the colour is that of its mirror reflection in daylight. They and ε are means over polarisations. The film is free-standing and has that mean ε, and the sunlight is AM1.5G. The sphere is far smaller than the wavelength, and a value for a range is a mean over photon energy.", "The lowest plasmon is taken as the first energy at which ε₁ rises through zero with an ε₂ under 2, or under 5 if that zero is sharp. The strongest peak of energy loss can lie far higher. Over 8 eV ε₁ often grazes zero, so the plasmon can be many eV wide, and another zero could have counted. Its energy hasn't been tested against measurement."], "structure": {"cell": {"a": 4.088, "c": 8.313}, "sites": [["Mg", "1a", 0, 0, 0], ["Zn", "1b", 0, 0, 0.5], ["Ga", "1c", 0.5, 0.5, 0], ["Ga", "1d", 0.5, 0.5, 0.5], ["Ga", "4i", 0, 0.5, 0.2566]], "relaxed_in": "r²SCAN", "starting_structure": "a calculated one from the Alexandria database"}, "values": {"unscreened_plasma_energy_of_free_electrons_eV": 9.5, "least_unscreened_plasma_energy_over_polarisations_eV": 9.17, "polarisation_of_plasmon_and_onset": "none, as they are those of the mean ε", "lowest_plasmon_eV": 13.7, "interband_onset_eV": null, "reflectance_percent": {"450 nm": 91, "550 nm": 91, "633 nm": 91, "650 nm": 91}, "permittivity_at_633_nm": {"ε1": -56, "ε2": 20}, "interband_ε2": {"0.5 eV": 161, "0.75 eV": 161, "1 eV": 136, "1.25 eV": 76, "1.5 eV": 46, "2 eV": 18, "3 eV": 6.1, "5 eV": 1.2}, "plasmonic_quality_−ε1/ε2_at_633_nm": 2.7, "colour_CIELAB": {"L*": 97, "a*": 0, "b*": 0, "C*": 0}, "sunlight_absorbed_by_an_opaque_piece_percent": 9, "daylight_through_a_10_nm_film_percent": 9, "width_of_hyperbolic_range_eV": 0.0, "absorption_of_a_small_sphere_in_water_um2_per_um3": {"400 to 700 nm": 2.6, "700 to 1350 nm": 0.68}, "mean_interband_ε2_from_800_to_2500_nm": 115}, "ground_state": {"method": "r²SCAN", "program": "dft", "energy_above_hull_meV_per_atom": 113, "magnetic_order": "none"}, "notes_on_the_results": {"notes": ["The free electrons' plasma energy is 9.50 eV (9.7 across c and 9.2 along c). With the transitions between bands, the lowest plasmon lies at 13.70 eV, where the mean ε₁ rises through zero and ε₂, with the free electrons' part, is 0.12.", "The mean ε₂ of the transitions between bands is already over 1 at 0.3 eV, the lowest energy that is looked at, so no onset is given. A clear window, in which it stays under 1 just above the plasmon, is looked for only where the plasmon lies under 5 eV.", "The absorption of a small sphere of it in water has no strong, clear peak between 0.5 and 5 eV, but rises to 29 μm² per μm³ by 5 eV. The sphere's plasmon needs ε₁ near −3.5 and a small ε₂."]}, "run_times": {"this_property": ["r²SCAN single point with independent-particle optics (8 atoms, 432 k-points, 96 bands, k·p interpolation between the k-points): 92 s on 4 vCPUs (AMD EPYC)."]}}